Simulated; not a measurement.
{"material": "amorphous SiO₂/largely crystalline HfO₂ with an oxide layer of 75% Be and 25% Ce", "family": "dipole layers between amorphous silica and largely crystalline hafnia", "design": {"dopant": "Be", "codopant": "Ce", "share": 25}, "added_cations_1e14_per_cm2": {"Be": 5.44, "Ce": 1.81}, "method": "Learned potentials made this structure. NEP89 quenched the two films, and PET-MAD relaxed them, and then, with every mass set to 25 u, melted the middle of the stack at 5000 K, held it at 3200 K for 4.5 ps, cooled it to 1400 K in 9 ps and then to 100 K, and relaxed it. r²SCAN at 500 eV (PAW, Γ point, dipole correction) then relaxed it for up to 12 steps, towards 0.12 eV/Å. Atoms tagged 0 stayed where the potentials put them, and those tagged 2 moved as one body. The undoped stacks' and crystalline oxides' values were calculated beforehand in the DFT code, with the same PAW files. A threshold shift is the vacuum step of a blank, which is the same stack with a layer of HfO₂, less this stack's.", "check_against_measurements": "This method missed its check: for six elements, differences between mean shifts were 0.32 V off, where 0.25 was allowed and predicting no change gives 0.44. That supports a large change's direction, and not its size. The other quantities are unchecked. No measured shift was compared for Be. No measured shift was compared for Ce.", "limits": "There is no silicon channel, gate metal or fixed charge, and the layer was put at the interface by hand. The potentials have no explicit long-range electrostatics. PET-MAD's energies favour large dipoles more than r²SCAN's do, so it probably exaggerates differences between layers. The slab's free faces can set its gap. The melt's height is fixed by an assumed volume for each oxide, which the added thickness mostly repeats.", "note": "This is one small glass. Its step scatters from glass to glass by 0.6 to 1.2 V, depending on the layer, so only the mean of many is a prediction. A state's shares are as the DFT code divides it among the atoms, and another division would give other shares.", "zero_of_the_shifts": "The blank only adds HfO₂ to HfO₂, which should shift nothing, yet its vacuum step lies 0.26 ± 0.05 V from that of the stack with no layer, for an unknown cause. So the zero of these shifts is unsure by about that much, and those from the blank were mostly more negative than the measured ones. This layer's mean shift is negative from the blank and positive from the stack with no layer, so the calculation doesn't show which way it moves a threshold.", "threshold_shift_of_all_cells_V": {"mean": -0.1, "standard_error": 0.067, "cells": 124, "mean_from_the_stack_with_no_layer": 0.153}, "r2SCAN": {"vacuum_step_hafnia_less_silica_eV": -1.201, "slab_gap_eV": 0.507, "highest_filled_state_shares": {"Si": 0.01, "O": 0.95, "Hf": 0.03, "Ce": 0.01, "Be": 0.01}, "lowest_empty_state_shares": {"Si": 0.0, "O": 0.03, "Hf": 0.0, "Ce": 0.97, "Be": 0.0}, "threshold_shift_V": -0.404, "largest_force_left_eV_per_angstrom": 0.1, "dopants": {"Be": {"effective_coordination_number": 3.24, "oxygen_bond_angstrom": 1.582, "share_of_its_oxygens_on_Si": 0.42, "share_of_its_oxygens_on_Hf": 0.63}, "Ce": {"effective_coordination_number": 3.5, "oxygen_bond_angstrom": 2.155, "share_of_its_oxygens_on_Si": 0.57, "share_of_its_oxygens_on_Hf": 0.29}}, "Si_O_Si_bridges": 41, "oxygens_on_one_Si": 15, "O_O_bonds": 0}, "structure_from_the_learned_potentials": {"cell_angstrom": [10.5, 10.5, 28.0], "elements": "Si Si O O Si O O Si O Si Si Si O O O O Si Si O O O O Si O O O O O Si O Si O O O O O Si O Si O Si O O O O O O O O O Si O Si Si Si Si O Si O O O O O Si Si O O O O O O Si O Hf O Hf O O O O O O O O O Hf O Hf Hf O O O O O O Hf Hf O Hf Hf O O O O O O Hf Hf O Hf Hf Hf O O Hf O Hf O O Hf O Hf O O Hf Hf O Hf O O O O O O Hf O O O O Hf O Hf O O Ce Be Ce O O O O Be O O O O O O Be Be Be Be", "tags": "011000010001101000101101010110100101011010111000000101110001111011010101222121111121211212211212111121122221112122212222222212112221112211221111111111111111111111", "positions_angstrom": [[4.136, 7.156, 6.276], [1.978, 9.356, 16.214], [7.542, 3.334, 11.344], [8.192, 3.64, 8.595], [0.783, 10.255, 5.928], [3.46, 0.611, 8.96], [5.888, 6.121, 8.495], [3.602, 8.132, 11.794], [10.328, 5.417, 7.873], [1.398, 2.364, 6.422], [1.23, 7.497, 5.848], [8.271, 8.281, 12.35], [8.827, 1.735, 13.469], [1.045, 3.868, 5.998], [2.622, 2.834, 9.971], [9.166, 0.664, 8.794], [3.33, 0.616, 7.353], [4.938, 7.411, 8.892], [7.683, 7.406, 11.12], [4.761, 0.127, 6.814], [5.626, 1.274, 12.641], [1.336, 2.25, 13.693], [5.347, 4.935, 7.473], [3.22, 0.875, 11.587], [4.253, 4.158, 8.382], [1.572, 0.084, 15.283], [7.31, 9.97, 7.029], [0.513, 6.622, 10.244], [9.212, 6.922, 10.548], [4.71, 5.647, 6.157], [8.573, 3.78, 10.173], [0.608, 2.029, 7.803], [0.932, 1.259, 5.293], [1.046, 0.784, 10.061], [3.703, 7.352, 7.835], [2.369, 5.386, 9.582], [5.804, 9.42, 7.098], [4.258, 4.521, 11.136], [2.225, 1.507, 14.858], [8.168, 1.87, 6.648], [10.42, 1.594, 9.23], [9.794, 10.191, 6.525], [8.883, 9.912, 14.909], [4.424, 9.336, 12.582], [1.841, 5.031, 12.196], [0.265, 6.257, 5.404], [1.03, 7.616, 7.477], [5.348, 8.243, 6.03], [2.071, 10.156, 6.947], [5.714, 8.797, 8.601], [7.937, 3.423, 7.021], [9.922, 2.795, 10.255], [8.584, 0.428, 7.272], [2.604, 1.242, 10.175], [3.417, 4.216, 9.746], [3.472, 5.187, 12.437], [6.418, 3.913, 6.844], [10.377, 4.962, 6.311], [2.784, 7.264, 5.42], [4.321, 7.65, 10.385], [10.394, 1.707, 17.529], [9.034, 5.266, 10.659], [0.074, 10.213, 12.826], [0.256, 6.779, 8.642], [4.23, 0.446, 12.774], [9.841, 7.94, 11.841], [2.973, 2.084, 6.724], [9.303, 7.503, 9.013], [0.846, 8.879, 5.077], [4.178, 4.494, 13.708], [8.918, 4.305, 6.066], [9.152, 0.098, 13.478], [3.566, 0.215, 22.859], [10.186, 7.213, 21.395], [6.052, 1.963, 21.095], [7.476, 8.648, 15.609], [6.05, 5.462, 21.102], [7.996, 4.709, 16.905], [4.619, 0.072, 19.192], [4.802, 1.971, 17.401], [6.241, 6.762, 15.125], [6.479, 8.558, 17.562], [0.801, 8.961, 21.103], [10.012, 3.631, 19.175], [0.798, 5.464, 21.108], [0.465, 7.349, 17.425], [3.481, 9.412, 16.883], [2.273, 1.964, 22.487], [5.969, 0.26, 17.48], [8.814, 3.712, 22.864], [8.775, 1.968, 20.9], [7.346, 6.823, 19.043], [9.924, 0.133, 19.33], [3.528, 1.97, 20.903], [2.093, 0.581, 18.955], [10.186, 3.713, 21.392], [3.403, 2.104, 18.804], [7.498, 3.657, 19.156], [3.547, 5.597, 18.577], [8.714, 1.825, 18.775], [6.051, 8.962, 21.1], [3.791, 6.771, 12.701], [1.051, 9.446, 17.627], [3.526, 8.961, 20.906], [3.564, 3.712, 22.862], [8.772, 5.462, 20.907], [2.272, 5.462, 22.492], [3.026, 9.167, 18.859], [10.115, 3.83, 15.339], [8.239, 8.642, 18.853], [2.272, 8.961, 22.49], [0.736, 3.493, 17.213], [8.814, 0.215, 22.854], [8.813, 7.213, 22.865], [7.521, 8.961, 22.488], [9.884, 7.266, 19.259], [10.189, 0.213, 21.387], [6.373, 3.712, 22.913], [3.523, 5.462, 20.905], [7.523, 1.964, 22.484], [3.563, 7.212, 22.86], [4.939, 0.213, 21.389], [6.376, 0.215, 22.913], [1.123, 3.711, 22.919], [4.727, 5.445, 15.484], [7.521, 5.461, 22.49], [3.09, 5.465, 16.615], [8.75, 5.283, 18.746], [1.126, 0.214, 22.913], [1.123, 7.215, 22.923], [6.373, 7.213, 22.916], [2.152, 7.234, 18.623], [2.214, 2.49, 16.143], [4.635, 7.344, 19.21], [4.935, 3.712, 21.388], [8.775, 8.959, 20.905], [4.72, 3.789, 19.222], [5.42, 5.663, 17.538], [0.801, 1.965, 21.1], [4.936, 7.211, 21.389], [8.011, 9.85, 12.485], [6.219, 3.594, 17.595], [8.025, 4.768, 14.119], [2.24, 3.755, 18.569], [6.538, 2.998, 13.288], [0.65, 8.981, 12.132], [10.264, 3.433, 13.233], [1.484, 7.904, 15.739], [9.02, 8.184, 17.0], [8.038, 7.551, 13.782], [5.795, 3.793, 15.542], [5.966, 7.109, 18.29], [7.336, 1.887, 17.24], [2.056, 8.535, 11.704], [10.474, 5.437, 17.404], [7.454, 0.065, 18.881], [3.632, 1.038, 14.174], [6.294, 10.189, 15.617], [0.604, 0.389, 18.322], [1.545, 5.656, 10.796], [8.673, 4.452, 15.562], [7.391, 6.204, 14.235]]}, "structure_after_r2SCAN": {"cell_angstrom": [10.5, 10.5, 28.0], "elements": "Si Si O O Si O O Si O Si Si Si O O O O Si Si O O O O Si O O O O O Si O Si O O O O O Si O Si O Si O O O O O O O O O Si O Si Si Si Si O Si O O O O O Si Si O O O O O O Si O Hf O Hf O O O O O O O O O Hf O Hf Hf O O O O O O Hf Hf O Hf Hf O O O O O O Hf Hf O Hf Hf Hf O O Hf O Hf O O Hf O Hf O O Hf Hf O Hf O O O O O O Hf O O O O Hf O Hf O O Ce Be Ce O O O O Be O O O O O O Be Be Be Be", "tags": "011000010001101000101101010110100101011010111000000101110001111011010101222121111121211212211212111121122221112122212222222212112221112211221111111111111111111111", "positions_angstrom": [[4.136, 7.156, 6.276], [2.207, 8.814, 15.923], [7.557, 3.226, 11.276], [8.192, 3.64, 8.595], [0.783, 10.255, 5.928], [3.46, 0.611, 8.96], [5.888, 6.121, 8.495], [3.553, 8.026, 11.765], [10.328, 5.417, 7.873], [1.398, 2.364, 6.422], [1.23, 7.497, 5.848], [8.253, 8.141, 12.288], [8.753, 1.552, 13.472], [1.045, 3.868, 5.998], [2.651, 2.774, 10.043], [9.166, 0.664, 8.794], [3.33, 0.616, 7.353], [4.938, 7.411, 8.892], [7.662, 7.334, 11.032], [4.761, 0.127, 6.814], [5.733, 1.073, 12.324], [1.608, 1.961, 13.773], [5.347, 4.935, 7.473], [3.209, 0.739, 11.599], [4.253, 4.158, 8.382], [1.939, -0.439, 14.949], [7.31, 9.97, 7.029], [0.504, 6.585, 10.241], [9.21, 6.879, 10.495], [4.71, 5.647, 6.157], [8.598, 3.752, 10.152], [0.608, 2.029, 7.803], [0.932, 1.259, 5.293], [1.048, 0.75, 10.066], [3.703, 7.352, 7.835], [2.246, 5.25, 9.508], [5.804, 9.42, 7.098], [4.247, 4.556, 11.046], [2.51, 1.08, 14.838], [8.168, 1.87, 6.648], [10.439, 1.567, 9.216], [9.794, 10.191, 6.525], [9.012, 9.638, 14.863], [4.463, 9.173, 12.525], [1.807, 4.83, 12.133], [0.265, 6.257, 5.404], [1.03, 7.616, 7.477], [5.348, 8.243, 6.03], [2.071, 10.156, 6.947], [5.714, 8.797, 8.601], [7.937, 3.423, 7.021], [9.957, 2.774, 10.254], [8.584, 0.428, 7.272], [2.616, 1.183, 10.194], [3.384, 4.172, 9.709], [3.438, 5.073, 12.377], [6.418, 3.913, 6.844], [10.377, 4.962, 6.311], [2.784, 7.264, 5.42], [4.288, 7.57, 10.369], [10.544, 1.19, 17.293], [9.033, 5.226, 10.652], [0.018, 10.238, 12.702], [0.256, 6.779, 8.642], [4.35, 0.282, 12.652], [9.822, 7.943, 11.757], [2.973, 2.084, 6.724], [9.301, 7.492, 8.98], [0.846, 8.879, 5.077], [4.174, 4.292, 13.574], [8.918, 4.305, 6.066], [9.113, -0.081, 13.471], [3.738, -0.336, 22.59], [10.358, 6.662, 21.127], [6.224, 1.413, 20.827], [7.628, 8.217, 15.452], [6.222, 4.912, 20.834], [8.138, 4.213, 16.673], [4.765, -0.446, 18.919], [4.979, 1.467, 17.131], [6.401, 6.344, 14.933], [6.653, 8.065, 17.352], [0.973, 8.411, 20.835], [10.177, 3.115, 18.904], [0.971, 4.913, 20.84], [0.647, 6.85, 17.168], [3.685, 8.84, 16.641], [2.445, 1.413, 22.219], [6.108, -0.239, 17.256], [8.987, 3.161, 22.596], [8.948, 1.418, 20.631], [7.527, 6.314, 18.794], [10.075, -0.461, 19.032], [3.7, 1.42, 20.635], [2.236, 0.046, 18.722], [10.358, 3.162, 21.124], [3.528, 1.583, 18.496], [7.66, 3.13, 18.9], [3.713, 5.079, 18.391], [8.858, 1.274, 18.51], [6.223, 8.412, 20.832], [3.671, 6.659, 12.674], [1.241, 8.954, 17.299], [3.699, 8.41, 20.638], [3.736, 3.162, 22.593], [8.945, 4.911, 20.639], [2.444, 4.911, 22.224], [3.17, 8.662, 18.624], [10.288, 3.362, 15.174], [8.435, 8.158, 18.62], [2.444, 8.411, 22.222], [0.877, 3.016, 17.13], [8.987, -0.335, 22.586], [8.985, 6.662, 22.597], [7.693, 8.411, 22.22], [10.065, 6.74, 18.995], [10.361, -0.337, 21.118], [6.546, 3.161, 22.645], [3.696, 4.911, 20.637], [7.695, 1.413, 22.216], [3.735, 6.661, 22.592], [5.111, -0.337, 21.121], [6.548, -0.336, 22.645], [1.296, 3.161, 22.651], [4.859, 5.076, 15.335], [7.693, 4.911, 22.222], [3.212, 4.944, 16.436], [8.898, 4.798, 18.506], [1.298, -0.337, 22.645], [1.295, 6.664, 22.655], [6.545, 6.663, 22.648], [2.312, 6.734, 18.382], [2.451, 1.848, 16.261], [4.82, 6.811, 18.97], [5.107, 3.162, 21.12], [8.947, 8.408, 20.637], [4.879, 3.239, 18.946], [5.588, 5.15, 17.321], [0.973, 1.414, 20.832], [5.108, 6.66, 21.121], [7.928, 9.68, 12.539], [6.382, 3.076, 17.361], [8.255, 4.448, 13.946], [2.378, 3.283, 18.451], [6.643, 2.714, 13.185], [0.628, 8.971, 12.047], [10.507, 2.999, 13.137], [1.672, 7.374, 15.453], [9.214, 7.7, 16.759], [8.177, 7.235, 13.632], [5.931, 3.379, 15.25], [6.146, 6.61, 18.07], [7.494, 1.378, 16.977], [2.034, 8.513, 11.671], [10.614, 4.947, 17.151], [7.607, -0.436, 18.642], [3.958, 0.89, 14.12], [6.382, 9.69, 15.39], [0.761, -0.141, 18.043], [1.455, 5.501, 10.747], [8.856, 4.044, 15.36], [7.574, 5.852, 14.052]]}, "run_times": ["melt and quench of 2 cells with the learned potential PET-MAD, 64 runs (162 atoms): 1,854 to 4,591 s each on 4 vCPUs (AMD EPYC, Intel Xeon).", "r²SCAN relaxation, 128 runs (162 atoms): 320 to 6,192 s each on 16 vCPUs (AMD EPYC, Intel Xeon).", "HSE06 single point, 4 runs (162 atoms): 455 to 1,738 s each on 16 vCPUs (AMD EPYC, Intel Xeon)."]}